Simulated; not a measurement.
{"formula": "Pb3SnTe4", "space_group": "P4/mmm", "property": "point defect", "of": {"defect": "Te vacancy", "site": ["Te", "1d", 0.5, 0.5, 0.5]}, "method": {"name": "r²SCAN+rVV10 supercell at one k-point, searched from several starting structures in PBEsol, corrected for its size, and set against HSE06's band edges", "program": "VASP 6.6.1, with our DFT code for the band edges and the permittivity, and pydefect 0.10.1 for the correction", "known_error": "Seven anion vacancies' levels were 0.6 eV from measured ones on average; formation energies were 0.5 eV off for Schottky and Frenkel pairs, nearly all in halides, and a like calculation of neutral oxygen vacancies was 0.8 eV off."}, "notes": ["The remaining notes are on the crystal's structure and ground state.", "Without spin–orbit coupling, the gap in r²SCAN+rVV10 of a compound of Pb, Bi or Po can be far wider than the real one, as it is in PbTe and Bi₂Te₃.", "With spin–orbit coupling a gap in r²SCAN+rVV10 is usually too narrow, so it needn't be nearer the real one than the gap without."], "caution": "Some of these results are doubtful; see the notes after them.", "values": {"host_band_gap_eV": 0.65, "stable_charges": [2, 0], "further_charges_may_be_stable": true, "transition_levels": [{"charges": "+2/0", "above_valence_band_eV": 0.28, "below_conduction_band_eV": 0.37}], "formation_energy_with_fermi_level_at_valence_band_top_eV": {"+3": 1.69, "+2": 1.14, "+1": 1.46, "0": 1.7}, "formation_energy_with_fermi_level_in_mid_gap_eV": 1.7, "growth_for_these_energies": {"favours_the_defect": "most", "chemical_potentials_from_elements_at_0_K_eV": {"Te": -0.57}, "in_equilibrium_with": ["elemental Sn", "solid PbTe from the Materials Project"]}, "opposite_growth": {"chemical_potentials_from_elements_at_0_K_eV": {"Te": -0.07}, "in_equilibrium_with": ["solid PbTe from the Materials Project", "solid Sn₄Te₅ (structure by analogy)"], "adds_to_formation_energy_eV": 0.5}, "capture_of_a_carrier": {"charge_before": 2, "captures": "electron", "zero_phonon_line_eV": 0.33, "relaxation_energy_eV": 0.23, "mean_phonon_energy_meV": 9, "huang_rhys_factor": 25.9, "classical_barrier_to_nonradiative_capture_eV": 0.01, "emission_peak_if_radiative_eV": null, "emission_width_at_300_K_eV": null}}, "structure": {"cell": {"a": 4.563, "c": 12.904}, "sites": [["Pb", "1a", 0, 0, 0], ["Pb", "2h", 0.5, 0.5, 0.2508], ["Sn", "1b", 0, 0, 0.5], ["Te", "1c", 0.5, 0.5, 0], ["Te", "1d", 0.5, 0.5, 0.5], ["Te", "2g", 0, 0, 0.2534]], "relaxed_in": "r²SCAN+rVV10", "starting_structure": "a calculated one from the Materials Project"}, "ground_state": {"method": "r²SCAN+rVV10", "program": "our DFT code", "energy_above_hull_meV_per_atom": 5, "magnetic_order": "none"}, "notes_on_the_results": {"notes": ["Charges from +4 to 0 were calculated, in a supercell of 48 atoms whose images lie 10.2 Å apart. There, at one mean-value k-point, away from Γ, VASP relaxed 17 defect structures with PBEsol, and then, with r²SCAN+rVV10, the best at each charge that the defect held. A relaxation stops, often at its first step in the second functional, once it is predicted to gain under 4 meV more in the first or 8 meV in the second, and that gain is counted. One that runs out of steps may have up to 50 meV left. The size correction (after Kumagai and Oba) uses a static permittivity taken as over 200. In our DFT code's perturbation theory with r²SCAN a polar vibration is imaginary, at 43i cm⁻¹, perhaps only for want of k-points, and that vibration is taken as real and very soft. That functional gives this crystal a direct gap of only 0.54 eV, so the permittivity is a rough one, from a coarse k-mesh that avoids the points of high symmetry. Of three sites it is on the one that is lowest at a charge of +2, by 0.04 and 0.09 eV in PBEsol. Its other charges were started only there, and on another site its levels may differ.", "Aligned by the mean electrostatic potential, HSE06's valence-band top lies 0.12 eV below r²SCAN+rVV10's, and its conduction-band bottom 0.02 eV above r²SCAN+rVV10's, whose gap is 0.51 eV with the supercell's settings. Spin–orbit coupling is left out, and may narrow that gap by up to about 1 eV. Unless it is said below, a deep level stays put while those edges move, so its depth changes by that edge's shift.", "The level (+2/0) takes more than one electron at once, but there the charge +1 lies 0.04 eV higher, so near that a negative U isn't shown.", "At a charge of +2, its 2 nearest Pb (at first 3.22 Å away) move about 0.05 Å outwards, and its 4 nearest Sn (at first 3.23 Å away) move about 0.15 Å outwards. At a charge of 0, its 2 nearest Pb (at first 3.22 Å away) move by 0.1 to 0.6 Å inwards, and its 4 nearest Sn (at first 3.23 Å away) move by up to 0.2 Å outwards and 0.5 Å inwards.", "These energies put the crystal 5 meV per atom above its competing phases of other formulas, which is within the functional's error, so it is taken as level with them, which narrows the chemical potentials' range or fixes them.", "At a charge of +2 the defect can capture an electron from the conduction-band bottom, which frees 0.33 eV. The atoms then move, by 4.5 amu^½ Å in mass-weighted distance, and give 0.23 eV to phonons, so the emission peaks at 0.10 eV. Of that relaxation, 0.10 eV is the correction for the cell's size, mostly for the ions' polarisation beyond it. The motion and its forces are only those within the cell. By the forces that set off that motion, the phonons' mean energy is 9 meV, and so the Huang–Rhys factor is 26. That makes the band 0.11 eV wide at half its height in the cold, and 0.26 eV at 300 K. The two states' parabolas cross 0.01 eV up, which is the classical barrier to capture without light. Any error in HSE06's gap passes into these energies. This capture is at the level (+2/+1), 0.32 eV above the valence-band top and 0.33 eV below the conduction-band bottom. That isn't among the levels above, since the state at a charge of +1 misses being stable by 0.04 eV where it comes nearest. In that state, with one unpaired electron and 48% of the atoms' spin on two Sn, its 2 nearest Pb (at first 3.22 Å away) move about 0.1 Å inwards, and its 4 nearest Sn (at first 3.23 Å away) move about 0.05 Å outwards. Stiff modes rule the phonons' mean energy, so the Huang–Rhys factor is a lower bound. By these energies so much of what the capture frees goes to phonons that it would hardly give light, so its peak and width are only for information. In our tests in GaN, this method's emission peaks were 0.15 to 0.9 eV too low.", "No run was made at a negative charge, since the search stops where PBEsol shows no level of the defect's own for more electrons, so such a state isn't ruled out. That near the valence-band top, and at so high a charge, (+2/0) may not lie in the gap at all, given the error of the correction for the cell's size.", "With the Fermi level at the valence-band top, the formation energy is 2.26 eV at a charge of +4. By these runs that charge is never stable, and in a larger cell the defect may not keep it.", "At a charge of +3, where it isn't stable, the last carriers may be the band's own, which only so small a cell holds near the defect."]}, "run_times": {"this_property": ["Our DFT code, r²SCAN single point, 2 runs (8 atoms): 5 s (32 k-points) and 6 s (128 k-points) on 4 vCPUs (AMD EPYC).", "Our DFT code, r²SCAN single point with band energies, 3 runs (8 atoms): from 7 s (100 k-points, bands at 4 k-points) to 12 s (147 k-points, bands at 4 k-points) on 4 vCPUs (AMD EPYC), summing to 31 s.", "Our DFT code, HSE06 single point with band energies (8 atoms, 72 k-points, bands at 1 k-point): 80 s on 16 vCPUs (AMD EPYC).", "Our DFT code, r²SCAN DFPT permittivity and Born charges with their ground state (8 atoms, 36 k-points): 11 min on 4 vCPUs (Intel Xeon Platinum 8259CL).", "Our DFT code, r²SCAN DFPT Γ-point phonons with their ground state (8 atoms, 36 k-points): 23 min on 4 vCPUs (Intel Xeon Platinum 8488C).", "pydefect, finite-size charge corrections, 20 runs: 2 to 4 s each on 4 vCPUs, summing to 52 s.", "Its runs, timed or not, include those on the perfect crystal, and any on an element, but not those behind its hull of competing phases."]}}